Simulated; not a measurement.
{"formula": "RbLaO2", "space_group": "P6_3/mmc", "property": "band gap", "method": {"name": "HSE06, without phonons or spin–orbit coupling, but for the values that name the coupling", "program": "dft", "known_error": "In our tests on crystals other than halides to which it gave 4 to 6 eV, HSE06 missed 14 measured band gaps by 0.4 eV on average, nearly always too narrow, and 28 edges of absorption by as much, either way."}, "structure": {"cell": {"a": 3.732, "c": 13.098}, "sites": [["Rb", "2c", "1/3", "2/3", 0.25], ["La", "2a", 0, 0, 0], ["O", "4f", "1/3", "2/3", 0.5913]], "relaxed_in": "r²SCAN", "starting_structure": "a calculated one from the Alexandria database"}, "values": {"band_gap_eV": 4.96, "gap_type": "indirect", "valence_top_at": "K", "conduction_bottom_at": "Γ", "least_direct_gap_eV": 5.03, "least_direct_gap_at": "M", "band_gap_with_spin_orbit_eV": 4.95}, "ground_state": {"method": "r²SCAN", "program": "dft", "energy_above_hull_meV_per_atom": 0, "band_gap_eV": 4.02, "magnetic_order": "none"}, "notes_on_the_results": {"notes": ["The gap with spin–orbit coupling is HSE06's, less the 0.01 eV that the coupling takes from the gap in r²SCAN on this structure."]}, "run_times": {"this_property": ["HSE06 single point with band energies (8 atoms, 50 k-points, bands at 5 k-points): 16 s on 16 vCPUs (Intel Xeon).", "r²SCAN+SOC single point with band energies (8 atoms, 72 k-points, with a search for the band edges over many further k-points): 7 s on 16 vCPUs (Intel Xeon).", "Together these used 6.1 vCPU-minutes.", "Of these, the runs added for a study of the band edges with spin–orbit coupling (methods run: r²SCAN+SOC) used 1.9 vCPU-minutes.", "A calculation may also rest on runs that weren't added for it."]}}